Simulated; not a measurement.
{"formula": "Y2Mg3Au4", "space_group": "P-3m1", "property": "electric field gradients and quadrupole couplings", "method": {"name": "r²SCAN", "program": "dft", "known_error": "These runs use's own PAW data, which differ from the ground state's."}, "notes": ["The gradients are for atoms at rest. Vzz is the tensor's principal value of largest size. A coupling is the size of eQVzz/h, for the isotope's tabulated quadrupole moment Q (Stone, IAEA, INDC(NDS)-0833, 2021). A site's number counts its element's sites in the structure's order.", "Spin–orbit coupling is left out, which can move the gradients at and beside Au. In our tests it moved some heavy elements' by next to nothing, and Bi's in Bi₂Se₃ by over half."], "caution": "Some of these results are doubtful; see the notes after them.", "values": {"sites": {"Y": {"Vzz_1e21_V_per_m2": null}, "Mg1": {"Vzz_1e21_V_per_m2": 2.2, "asymmetry": 0.0, "isotope": "25Mg", "quadrupole_coupling_size_MHz": 10.6, "highest_NQR_line_MHz": 3.17}, "Mg2": {"Vzz_1e21_V_per_m2": 0.89, "asymmetry": 0.0, "isotope": "25Mg", "quadrupole_coupling_size_MHz": 4.28, "highest_NQR_line_MHz": 1.28}, "Au1": {"Vzz_1e21_V_per_m2": -0.54, "asymmetry": 0.0, "Vzz_axis": "along c (towards a neighbouring Au)", "isotope": "197Au", "quadrupole_coupling_size_MHz": 7.1, "highest_NQR_line_MHz": 3.55}, "Au2": {"Vzz_1e21_V_per_m2": 9.99, "asymmetry": 0.0, "Vzz_axis": "along c (towards a neighbouring Y)", "isotope": "197Au", "quadrupole_coupling_size_MHz": 132, "highest_NQR_line_MHz": 66.1}}}, "structure": {"cell": {"a": 4.695, "c": 9.9}, "sites": [["Y", "2d", "1/3", "2/3", 0.2181], ["Mg", "1a", 0, 0, 0], ["Mg", "2d", "1/3", "2/3", 0.5757], ["Au", "2c", 0, 0, 0.3603], ["Au", "2d", "1/3", "2/3", 0.9198]], "relaxed_in": "r²SCAN", "starting_structure": "a calculated one from the Alexandria database"}, "ground_state": {"method": "r²SCAN", "program": "dft", "energy_above_hull_meV_per_atom": 57, "magnetic_order": "none"}, "notes_on_the_results": {"notes": ["In 10²¹ V/m², Vzz comes out as +0.11 (asymmetry 0.00) at Y. That isn't given as a value, since it changes much with the k-points.", "By Löwdin's projections in the DFT code, Au1's d orbitals hold 9.72 electrons, and dxy + dx²−y² − (dxz + dyz)/2 − dz² is −0.01, with z along the axis of Vzz; Au2's d orbitals hold 9.69 electrons, and dxy + dx²−y² − (dxz + dyz)/2 − dz² is +0.01, with z along the axis of Vzz. These counts move charge from anions to cations, so they compare only between sites with like neighbours, and to about 0.03 electron. A positive imbalance makes Vzz more positive, but uneven p orbitals, which aren't counted, often outweigh it.", "The gradient at Au1 and Au2 is less sure than the known error says. Those of linear gold(I) were 11 to 38% too small, and those of square-planar gold(III) up to 1.9 mm/s off, most of all where the measured one is near zero.", "At Mg1 and Mg2, a coarser mesh of k-points may change the gradient by up to a quarter, or by 0.04 × 10²¹ V/m² where it is small."]}, "run_times": {"this_property": ["r²SCAN single point with electric field gradients (9 atoms, 2,700 k-points): 1.7 min on 4 vCPUs (Intel Xeon).", "r²SCAN single point with electric field gradients on a coarser k-mesh as a check (9 atoms, 1,125 k-points): 93 s on 4 vCPUs (Intel Xeon).", "r²SCAN single point (9 atoms, 540 k-points): 19 s on 4 vCPUs (AMD EPYC).", "Together these used 14 vCPU-minutes."]}}